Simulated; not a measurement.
{"material": "amorphous SiO₂/largely crystalline HfO₂ with an oxide layer of 75% Pa and 25% Ga", "family": "dipole layers between amorphous silica and largely crystalline hafnia", "design": {"dopant": "Pa", "codopant": "Ga", "share": 25}, "added_cations_1e14_per_cm2": {"Ga": 1.81, "Pa": 5.44}, "method": "Learned potentials made this structure. NEP89 quenched the two films, and PET-MAD relaxed them, and then, with every mass set to 25 u, melted the middle of the stack at 5000 K, held it at 3200 K for 4.5 ps, cooled it to 1400 K in 9 ps and then to 100 K, and relaxed it. r²SCAN at 500 eV (PAW, Γ point, dipole correction) then relaxed it for up to 12 steps, towards 0.12 eV/Å. Atoms tagged 0 stayed where the potentials put them, and those tagged 2 moved as one body. The undoped stacks' and crystalline oxides' values were calculated beforehand in the DFT code, with the same PAW files. A threshold shift is the vacuum step of a blank, which is the same stack with a layer of HfO₂, less this stack's.", "check_against_measurements": "This method missed its check: for six elements, differences between mean shifts were 0.32 V off, where 0.25 was allowed and predicting no change gives 0.44. That supports a large change's direction, and not its size. The other quantities are unchecked. No measured shift was compared for Ga. No measured shift was compared for Pa.", "limits": "There is no silicon channel, gate metal or fixed charge, and the layer was put at the interface by hand. The potentials have no explicit long-range electrostatics. PET-MAD's energies favour large dipoles more than r²SCAN's do, so it probably exaggerates differences between layers. The slab's free faces can set its gap. The melt's height is fixed by an assumed volume for each oxide, which the added thickness mostly repeats.", "note": "This is one small glass. Its step scatters from glass to glass by 0.6 to 1.2 V, depending on the layer, so only the mean of many is a prediction. A state's shares are as the DFT code divides it among the atoms, and another division would give other shares.", "zero_of_the_shifts": "The blank only adds HfO₂ to HfO₂, which should shift nothing, yet its vacuum step lies 0.26 ± 0.05 V from that of the stack with no layer, for an unknown cause. So the zero of these shifts is unsure by about that much, and those from the blank were mostly more negative than the measured ones. This layer's mean shift is negative from the blank and positive from the stack with no layer, so the calculation doesn't show which way it moves a threshold.", "threshold_shift_of_all_cells_V": {"mean": -0.136, "standard_error": 0.065, "cells": 128, "mean_from_the_stack_with_no_layer": 0.129}, "r2SCAN": {"vacuum_step_hafnia_less_silica_eV": -0.7, "slab_gap_eV": 2.791, "highest_filled_state_shares": {"O": 0.94, "Si": 0.0, "Hf": 0.05, "Ga": 0.0, "Pa": 0.0}, "lowest_empty_state_shares": {"O": 0.12, "Si": 0.0, "Hf": 0.0, "Ga": 0.0, "Pa": 0.87}, "threshold_shift_V": -0.251, "largest_force_left_eV_per_angstrom": 0.078, "dopants": {"Ga": {"effective_coordination_number": 3.65, "oxygen_bond_angstrom": 1.832, "share_of_its_oxygens_on_Si": 0.62, "share_of_its_oxygens_on_Hf": 0.12}, "Pa": {"effective_coordination_number": 5.01, "oxygen_bond_angstrom": 2.17, "share_of_its_oxygens_on_Si": 0.46, "share_of_its_oxygens_on_Hf": 0.43}}, "Si_O_Si_bridges": 37, "oxygens_on_one_Si": 22, "O_O_bonds": 0}, "structure_from_the_learned_potentials": {"cell_angstrom": [10.5, 10.5, 30.0], "elements": "O O O O Si O O Si O O O Si O O Si O O Si O O O O O O O O O O Si O Si O Si O O Si O Si O O O O Si O Si O O Si O O Si Si Si O O Si O O O O O Si Si O Si Si O Si Si Si O O O O O O O O O O Hf Hf Hf Hf Hf O Hf O O Hf Hf O O O O O O O O Hf O O O Hf Hf O Hf O O Hf Hf O Hf O O Hf O O O O O O Hf O O Hf Hf Hf O O Hf Hf Hf O Hf O O O O O O O O O Ga O O Ga O Pa O O O O O Pa O Pa O O O O Pa O O Pa Pa O O O", "tags": "01000010101100001000110010110110011101110110101010101000111111100011011021212121222121112212122222112212122111122221211112211211211122221111122111111111111111111111111111", "positions_angstrom": [[1.927, 1.31, 7.861], [7.77, 6.093, 12.287], [3.949, 4.829, 6.09], [0.362, 1.265, 5.74], [1.901, 1.433, 6.228], [4.692, 8.739, 5.606], [8.266, 6.485, 9.735], [2.369, 4.428, 6.22], [0.645, 4.032, 12.153], [0.579, 6.617, 7.664], [8.839, 4.093, 10.911], [8.386, 1.295, 13.757], [9.398, 4.539, 7.441], [5.057, 4.369, 8.291], [8.849, 8.543, 6.286], [2.846, 0.21, 5.714], [7.028, 8.991, 12.722], [0.757, 1.27, 8.978], [10.086, 7.746, 5.565], [2.122, 8.178, 6.085], [0.654, 10.485, 15.374], [9.701, 2.206, 14.042], [7.41, 8.107, 5.653], [7.438, 3.297, 8.666], [5.239, 2.476, 10.17], [5.612, 6.641, 6.9], [4.856, 7.868, 9.657], [2.568, 8.774, 10.722], [5.364, 5.053, 6.86], [1.739, 4.607, 14.386], [4.72, 1.078, 10.824], [6.166, 9.104, 7.724], [8.04, 3.655, 7.189], [5.35, 0.503, 15.16], [0.355, 5.15, 9.81], [8.985, 7.946, 9.47], [9.86, 1.13, 8.173], [9.502, 8.577, 19.354], [0.454, 3.193, 16.138], [0.491, 2.602, 9.909], [2.357, 2.89, 5.667], [8.28, 9.133, 10.361], [7.822, 5.39, 10.848], [6.804, 4.389, 6.379], [0.686, 5.188, 13.311], [1.598, 4.3, 7.676], [5.157, 0.896, 12.385], [5.981, 8.136, 6.416], [8.292, 0.049, 14.815], [1.528, 5.65, 5.465], [6.177, 6.975, 17.756], [9.491, 1.085, 6.586], [6.007, 3.675, 9.41], [8.904, 10.156, 6.134], [3.611, 9.394, 7.912], [0.962, 7.053, 6.147], [5.943, 7.349, 14.466], [0.851, 0.053, 9.999], [8.442, 0.629, 12.243], [3.103, 0.914, 10.799], [6.369, 4.788, 10.522], [8.371, 9.527, 11.942], [3.77, 7.633, 10.83], [8.875, 8.168, 7.86], [4.966, 9.235, 8.803], [0.256, 5.11, 8.179], [2.91, 6.301, 10.548], [10.413, 3.827, 10.746], [3.306, 9.262, 6.313], [1.998, 10.256, 11.092], [5.287, 10.43, 9.828], [8.444, 2.309, 6.366], [2.549, 6.474, 24.472], [5.461, 7.674, 19.122], [2.544, 1.225, 24.475], [7.364, 5.29, 15.216], [6.046, 8.914, 24.531], [4.233, 2.675, 18.861], [4.294, 1.264, 22.521], [6.911, 8.321, 17.261], [9.547, 5.103, 23.001], [4.297, 2.517, 24.105], [0.798, 7.766, 24.103], [4.792, 2.252, 14.077], [7.795, 7.767, 24.103], [2.627, 0.288, 20.838], [9.118, 5.311, 19.05], [9.496, 1.241, 20.678], [7.796, 1.267, 22.52], [0.797, 2.516, 24.104], [1.12, 7.008, 20.49], [2.547, 8.914, 24.535], [5.827, 10.324, 20.814], [0.798, 3.988, 22.715], [0.793, 1.265, 22.519], [2.547, 3.666, 24.533], [9.545, 6.471, 24.473], [7.794, 6.516, 22.518], [2.417, 4.633, 17.122], [4.4, 1.176, 20.361], [6.045, 6.473, 24.473], [9.547, 3.662, 24.526], [9.509, 5.109, 17.056], [2.549, 10.353, 23.006], [0.887, 5.315, 16.211], [6.046, 1.224, 24.475], [6.046, 5.103, 23.002], [4.527, 0.136, 18.572], [9.417, 4.462, 20.901], [5.099, 1.444, 17.1], [2.456, 4.214, 19.015], [7.796, 9.24, 22.715], [6.047, 10.353, 23.005], [9.547, 8.911, 24.526], [6.047, 3.665, 24.53], [8.237, 2.722, 20.86], [4.294, 6.514, 22.516], [6.85, 0.464, 17.559], [8.224, 9.497, 19.581], [8.045, 3.535, 19.011], [5.951, 5.196, 20.874], [4.296, 3.987, 22.716], [4.296, 7.765, 24.103], [0.983, 6.625, 12.586], [1.53, 2.57, 19.547], [7.797, 2.517, 24.104], [6.343, 9.59, 18.912], [4.356, 6.538, 20.436], [4.297, 9.238, 22.716], [2.543, 5.329, 20.877], [0.8, 0.808, 19.992], [5.932, 3.993, 19.086], [9.548, 10.352, 23.003], [0.8, 9.239, 22.716], [2.547, 5.102, 23.003], [7.796, 3.989, 22.714], [9.753, 8.375, 17.771], [2.83, 7.836, 20.269], [4.424, 7.893, 12.263], [0.087, 0.413, 18.143], [1.331, 7.189, 15.494], [9.547, 1.22, 24.476], [0.796, 6.514, 22.519], [6.207, 2.501, 20.487], [1.192, 6.829, 10.729], [7.151, 2.34, 14.129], [3.186, 9.138, 14.49], [5.457, 5.625, 15.146], [9.498, 8.63, 12.717], [1.047, 8.736, 14.191], [9.866, 5.387, 14.25], [1.41, 10.203, 12.587], [7.139, 5.793, 18.377], [0.787, 5.639, 18.989], [2.887, 2.117, 13.338], [9.192, 10.238, 16.771], [5.113, 6.311, 16.764], [5.111, 9.235, 13.784], [9.392, 7.09, 20.045], [6.183, 3.178, 17.055], [4.267, 5.209, 18.977], [9.371, 8.153, 15.268], [8.204, 7.149, 14.026], [4.902, 4.193, 14.254], [0.368, 9.052, 20.113], [1.496, 2.179, 14.787], [8.264, 3.538, 15.895], [8.819, 1.923, 16.796], [10.493, 7.881, 9.99], [3.57, 2.115, 15.812]]}, "structure_after_r2SCAN": {"cell_angstrom": [10.5, 10.5, 30.0], "elements": "O O O O Si O O Si O O O Si O O Si O O Si O O O O O O O O O O Si O Si O Si O O Si O Si O O O O Si O Si O O Si O O Si Si Si O O Si O O O O O Si Si O Si Si O Si Si Si O O O O O O O O O O Hf Hf Hf Hf Hf O Hf O O Hf Hf O O O O O O O O Hf O O O Hf Hf O Hf O O Hf Hf O Hf O O Hf O O O O O O Hf O O Hf Hf Hf O O Hf Hf Hf O Hf O O O O O O O O O Ga O O Ga O Pa O O O O O Pa O Pa O O O O Pa O O Pa Pa O O O", "tags": "01000010101100001000110010110110011101110110101010101000111111100011011021212121222121112212122222112212122111122221211112211211211122221111122111111111111111111111111111", "positions_angstrom": [[1.927, 1.31, 7.861], [7.96, 6.063, 12.29], [3.949, 4.829, 6.09], [0.362, 1.265, 5.74], [1.901, 1.433, 6.228], [4.692, 8.739, 5.606], [8.33, 6.453, 9.722], [2.369, 4.428, 6.22], [0.718, 4.037, 12.12], [0.579, 6.617, 7.664], [8.879, 4.05, 10.889], [8.605, 1.217, 13.732], [9.398, 4.539, 7.441], [5.057, 4.369, 8.291], [8.849, 8.543, 6.286], [2.846, 0.21, 5.714], [7.223, 8.914, 12.757], [0.757, 1.27, 8.978], [10.086, 7.746, 5.565], [2.122, 8.178, 6.085], [0.87, 10.4, 15.368], [9.911, 2.156, 14.003], [7.41, 8.107, 5.653], [7.438, 3.297, 8.666], [5.277, 2.49, 10.194], [5.612, 6.641, 6.9], [4.858, 7.875, 9.647], [2.613, 8.783, 10.873], [5.364, 5.053, 6.86], [1.924, 4.537, 14.323], [4.788, 1.075, 10.827], [6.166, 9.104, 7.724], [8.04, 3.655, 7.189], [5.592, 0.372, 15.097], [0.378, 5.154, 9.807], [9.037, 7.92, 9.456], [9.86, 1.13, 8.173], [9.833, 8.412, 19.307], [0.69, 3.133, 16.038], [0.525, 2.602, 9.898], [2.357, 2.89, 5.667], [8.345, 9.099, 10.358], [7.889, 5.366, 10.847], [6.804, 4.389, 6.379], [0.848, 5.156, 13.298], [1.598, 4.3, 7.676], [5.302, 0.829, 12.36], [5.981, 8.136, 6.416], [8.563, -0.036, 14.777], [1.528, 5.65, 5.465], [6.501, 6.814, 17.733], [9.491, 1.085, 6.586], [6.022, 3.695, 9.418], [8.904, 10.156, 6.134], [3.611, 9.394, 7.912], [0.962, 7.053, 6.147], [6.163, 7.299, 14.455], [0.922, 0.06, 10.009], [8.638, 0.559, 12.216], [3.173, 0.921, 10.827], [6.414, 4.805, 10.531], [8.537, 9.459, 11.934], [3.814, 7.619, 10.85], [8.875, 8.168, 7.86], [4.966, 9.235, 8.803], [0.256, 5.11, 8.179], [2.945, 6.309, 10.516], [10.458, 3.825, 10.736], [3.306, 9.262, 6.313], [2.042, 10.298, 11.148], [5.318, 10.438, 9.804], [8.444, 2.309, 6.366], [2.887, 6.238, 24.424], [5.813, 7.497, 19.114], [2.883, 0.988, 24.427], [7.615, 5.243, 15.202], [6.384, 8.678, 24.482], [4.557, 2.497, 18.795], [4.632, 1.028, 22.472], [7.259, 8.145, 17.222], [9.885, 4.866, 22.952], [4.635, 2.281, 24.057], [1.136, 7.53, 24.054], [5.04, 2.219, 14.07], [8.134, 7.531, 24.054], [2.957, 0.094, 20.778], [9.432, 5.148, 19.03], [9.845, 1.116, 20.619], [8.134, 1.03, 22.472], [1.135, 2.28, 24.055], [1.442, 6.815, 20.455], [2.885, 8.678, 24.486], [6.137, 10.116, 20.763], [1.136, 3.752, 22.666], [1.131, 1.029, 22.47], [2.885, 3.429, 24.484], [9.884, 6.235, 24.424], [8.132, 6.28, 22.47], [2.718, 4.505, 17.06], [4.715, 0.983, 20.312], [6.383, 6.237, 24.424], [9.885, 3.426, 24.478], [9.811, 4.984, 17.034], [2.887, 10.116, 22.958], [1.192, 5.238, 16.199], [6.384, 0.988, 24.427], [6.385, 4.867, 22.953], [4.858, -0.037, 18.505], [9.748, 4.275, 20.858], [5.401, 1.288, 17.042], [2.793, 4.03, 18.947], [8.134, 9.003, 22.666], [6.385, 10.117, 22.957], [9.885, 8.675, 24.478], [6.385, 3.428, 24.481], [8.544, 2.54, 20.811], [4.633, 6.278, 22.467], [7.176, 0.276, 17.497], [8.556, 9.355, 19.488], [8.361, 3.376, 18.965], [6.278, 4.98, 20.815], [4.634, 3.751, 22.667], [4.634, 7.529, 24.054], [1.128, 6.609, 12.59], [1.886, 2.362, 19.431], [8.135, 2.281, 24.055], [6.645, 9.414, 18.888], [4.679, 6.327, 20.395], [4.635, 9.001, 22.668], [2.874, 5.112, 20.817], [1.122, 0.623, 19.928], [6.256, 3.806, 19.033], [9.886, 10.116, 22.955], [1.139, 9.003, 22.668], [2.885, 4.866, 22.954], [8.134, 3.753, 22.665], [10.072, 8.23, 17.726], [3.15, 7.619, 20.205], [4.576, 7.812, 12.242], [0.316, 0.276, 18.104], [1.646, 7.083, 15.412], [9.885, 0.984, 24.427], [1.134, 6.277, 22.47], [6.526, 2.289, 20.42], [1.234, 6.832, 10.73], [7.363, 2.252, 14.086], [3.358, 9.134, 14.373], [5.72, 5.555, 15.131], [9.669, 8.532, 12.662], [1.231, 8.674, 14.196], [10.036, 5.374, 14.242], [1.459, 10.325, 12.647], [7.451, 5.617, 18.326], [1.1, 5.455, 18.949], [3.134, 2.144, 13.33], [9.389, 10.105, 16.776], [5.386, 6.207, 16.762], [5.29, 9.172, 13.732], [9.709, 6.932, 20.007], [6.501, 3.004, 16.966], [4.598, 5.029, 18.909], [9.7, 8.114, 15.206], [8.406, 7.09, 14.043], [5.146, 4.151, 14.213], [0.687, 8.894, 20.082], [1.711, 2.055, 14.728], [8.581, 3.464, 15.854], [9.069, 1.812, 16.691], [10.558, 7.876, 9.948], [3.833, 1.994, 15.772]]}, "run_times": ["melt and quench of 2 cells with the learned potential PET-MAD, 64 runs (170 atoms): 2,707 to 6,638 s each on 4 vCPUs (AMD EPYC, Intel Xeon).", "r²SCAN relaxation, 128 runs (170 atoms): 291 to 1,567 s each on 16 vCPUs (AMD EPYC, Intel Xeon).", "HSE06 single point, 4 runs (170 atoms): 476 to 1,054 s each on 16 vCPUs (AMD EPYC, Intel Xeon)."]}